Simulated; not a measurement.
{"formula": "Hf3Pd2Si3", "space_group": "Cmcm", "property": "Bader charges", "method": {"name": "r²SCAN, with Bader's analysis of the density", "program": "our DFT code", "known_error": "In our tests on over 100 crystals, our DFT code's and VASP's mean charges of an element differed by 0.01 e in the median, and by about 0.3 e at most, in perchlorates, where our DFT code's match a calculation with all the electrons."}, "notes": ["Sites are numbered by element in the order of the structure's list, and are given only where an element's atoms differ by 0.05 e or more.", "A Bader charge is not an oxidation state: in a salt it's usually smaller, and in an alloy it also counts how the atoms share the space.", "Our own script averages the atoms' charges, and gives any maximum of the density on a bond between two like atoms of a non-metal or metalloid to those atoms.", "Electrons between the atoms, as in an electride, count as an atom's unless the density has a maximum there.", "The values leave out spin–orbit coupling."], "structure": {"cell": {"a": 3.892, "b": 10.368, "c": 13.006}, "sites": [["Hf", "4c", 0, 0.1356, 0.25], ["Hf", "8f", 0, 0.4347, 0.1218], ["Pd", "8f", 0, 0.2764, 0.5849], ["Si", "4c", 0, 0.8447, 0.25], ["Si", "8f", 0, 0.0989, 0.042]], "relaxed_in": "r²SCAN", "starting_structure": "a calculated one from the Open Quantum Materials Database"}, "values": {"mean_charges_e": {"Hf": 1.47, "Pd": -1.12, "Si": -0.72}, "charges_of_unlike_sites_e": {"Si1": -1.19, "Si2": -0.49}, "mean_basin_volumes_Å3": {"Hf": 14.7, "Pd": 18.6, "Si": 16.6}}, "ground_state": {"method": "r²SCAN", "program": "our DFT code", "energy_above_hull_meV_per_atom": 35, "magnetic_order": "none"}, "run_times": {"this_property": ["Our DFT code, r²SCAN single point with Bader charges (16 atoms, 450 k-points): 36 s on 16 vCPUs (AMD EPYC)."]}}